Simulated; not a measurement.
{"formula": "Cs2CrH4F10", "space_group": "P2_1/c", "property": "relaxed structure and formation energy", "method": {"name": "r²SCAN+U (U = 1 eV on Cr)", "program": "dft", "known_error": "On oxides and halides with a U in our tests, it missed measured formation enthalpies by 0.03 eV per atom and volumes by 1% on average. Its competing phases and elements may have used one too. Put on one zero, their energies agreed within 0.13 meV per atom in nine of ten, but about one magnetic run in fifty ended in another state."}, "notes": ["The hull is built from a list of measured and predicted phases of these elements, in the same method. Most of those were relaxed by a learned potential and then loosely by DFT, which in a few left the potential's cell as it was.", "The energies of the metals with a U, and of O₂, F₂ and Cl₂, each have a shift that is fitted to measured formation enthalpies.", "In our tests on fluorides of Cr and Co, the method favoured the metal's higher valence by about 0.2 eV per metal atom, which bears on the energy above the hull.", "The formation energy leaves out zero-point energy, which matters with so much hydrogen.", "A label such as H1 counts that element's sites, in the structure's order.", "The formation energy is relative to bcc Cs, Cr's fitted energy, H₂ molecules and F₂'s fitted energy.", "Our list of phases has no other structure of this formula, so none was compared.", "In our tests on five chlorides and bromides, the gap in r²SCAN with a U was up to 1.5 eV too narrow. We have tested no fluoride, whose gap may be several eV too narrow.", "r²SCAN+U can choose the wrong magnetic order, or give one to a crystal that really has none."], "caution": "Some of these results are doubtful; see the notes after them.", "structure": {"cell": {"a": 7.648, "b": 6.957, "c": 10.368, "beta": 115.69}, "sites": [["Cs", "4e", 0.3632, 0.2193, 0.8347], ["Cr", "2a", 0, 0, 0], ["H", "4e", 0.1755, 0.6, 1.0022], ["H", "4e", 0.2221, 0.6996, 0.7661], ["F", "4e", 0.02, 0.7446, 0.4454], ["F", "4e", 0.047, 0.5876, 0.6834], ["F", "4e", 0.2564, 0.0314, 0.0605], ["F", "4e", 0.2779, 0.5072, 0.0378], ["F", "4e", 0.3436, 0.7335, 0.3195]], "relaxed_in": "r²SCAN+U (U = 1 eV on Cr)", "before_relaxation": {"source": "a calculated one from the Materials Project", "space_group": "P2_1/c", "cell": {"a": 7.771, "b": 7.22, "c": 10.707, "beta": 117.3}, "sites": [["Cs", "4e", 0.3601, 0.2165, 0.8349], ["Cr", "2a", 0, 0, 0], ["H", "4e", 0.1605, 0.5967, 0.9951], ["H", "4e", 0.2195, 0.704, 0.7677], ["F", "4e", 0.0204, 0.7394, 0.4447], ["F", "4e", 0.0518, 0.5892, 0.6808], ["F", "4e", 0.2592, 0.0355, 0.0618], ["F", "4e", 0.2635, 0.505, 0.0291], ["F", "4e", 0.3395, 0.7257, 0.323]]}}, "values": {"formation_energy_eV_per_atom": -2.388, "energy_above_hull_meV_per_atom": 0, "band_gap_eV": 1.32, "gap_is_direct": true, "least_direct_gap_eV": 1.32, "density_g_per_cm3": 3.42, "volume_Å3_per_atom": 14.62, "magnetic_order": "ferromagnetic", "kind_of_order_is_decided_in_this_method": false, "net_moment_μB_per_formula_unit": 2.0, "dimensions_of_bonding": 3, "is_polar": false, "nearest_neighbours_Å": {"H–F": 0.96, "Cr–F": 1.79, "Cs–F": 3.08}, "neighbours": {"Cs": "12 F at 3.08 to 3.40 Å [1 more F at 3.81 Å]", "Cr": "6 F (2 at 1.79, 2 at 1.82 and 2 at 1.88 Å) [CrF₆ octahedron]", "H1": "1 F at 0.96 Å, facing 1 F at 1.52 Å (F–H···F 177°)", "H2": "1 F at 0.97 Å, facing 1 F at 1.46 Å (F–H···F 176°)", "F1": "1 H at 1.52 Å (bonded to another atom), 1 Cr at 1.82 Å and 1 Cs at 3.12 Å", "F2": "1 H at 1.46 Å (bonded to another atom), 1 Cr at 1.88 Å and 2 Cs at 3.19 and 3.40 Å", "F3": "1 Cr at 1.79 Å and 3 Cs (1 at 3.08, 1 at 3.12 and 1 at 3.15 Å)", "F4 and F5": "1 H at 0.96 to 0.97 Å and 3 Cs at 3.12 to 3.30 Å"}, "shortest_distances_of_other_pairs_Å": {"Cs–Cr": 3.9}, "lowest_mixture_of_other_formulas": [{"formula": "CsH4F5", "space_group": "I4_1/a", "share_of_atoms": 0.588, "formation_energy_eV_per_atom": -2.007, "structure_is_by_analogy": true}, {"formula": "CsCrF5", "space_group": "Pmc2_1", "share_of_atoms": 0.412, "formation_energy_eV_per_atom": -2.895, "structure_is_by_analogy": true}], "energy_above_that_mixture_meV_per_atom": -15}, "notes_on_the_results": {"notes": ["DFT reaches this structure both by itself and after a learned potential has taken the relaxation's first steps. No distortion of lower symmetry was looked for, except any that an order of spins or orbitals brings, so the crystal may be unstable against one.", "The lowest orders that were compared lie within 1 meV per magnetic atom of each other, so in this method the crystal would order only below about 10 K, if at all, unless other pairs of spins couple more strongly.", "The relaxed crystal is itself among the listed phases, one from the Materials Project, and the Materials Project or the COD lists a sample in its space group.", "The magnetic order is undecided, since the lowest states are too close to rank with confidence.", "Occupations of the d shells' natural orbitals, out of 1 for each spin, with U = 1 eV on Cr: Cr, majority 0.97, 0.96, 0.37, 0.30, 0.28 and minority 0.30, 0.27, 0.19, 0.15, 0.14.", "The electrons with a U may settle in several states, and this is the lowest that a search found in this cell.", "The band gap is direct, at a point near k = (0, 0.28, 0). Both edges of the gap belong to the majority spin. The valence bands are as high at Γ, to within 0.01 eV. The conduction bands are as low at the zone-boundary point k = (0.5, 0.5, 0), to within 0.01 eV. Here k is in the reciprocal axes of the conventional cell."]}, "run_times": {"relaxation_and_ground_state": ["The learned potential PET-OMat, first guess at the structure, which DFT may not use (34 atoms): 9 s on 4 vCPUs (Intel Xeon).", "r²SCAN+U single point, 17 runs (spin-polarised): from 13 s (34 atoms, 24 k-points) to 2.0 min (68 atoms, 40 k-points) on 16 vCPUs (AMD EPYC), summing to 8.2 min.", "r²SCAN+U single point, 2 runs (34 atoms, 12 k-points, spin-polarised, light settings): 17 to 23 s each on 4 vCPUs (AMD EPYC).", "r²SCAN+U search for the lowest filling of the orbitals, 3 runs (34 atoms, spin-polarised, light settings): from 25 s (9 k-points) to 2.6 min (6 k-points) on 4 vCPUs (AMD EPYC), summing to 5.6 min.", "r²SCAN+U relaxation, 2 runs (34 atoms, spin-polarised): 20 s (12 k-points, 6 steps) and 30 s (24 k-points, 7 steps) on 16 vCPUs (AMD EPYC).", "r²SCAN+U single point (34 atoms, 24 k-points, light settings): 2.8 min on 4 vCPUs (AMD EPYC).", "r²SCAN+U single point with band energies, 2 runs (34 atoms, 80 k-points, spin-polarised): 42 s (bands at 57 k-points) and 56 s (bands at 29 k-points) on 16 vCPUs (AMD EPYC).", "Together these used 3.5 vCPU-hours."]}}